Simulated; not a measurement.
{"film": "amorphous Ga₂O₃", "defect": "an oxygen vacancy", "method": "Plane-wave PAW DFT in VASP 6.6.1, with the potentials In_d, Ga_d_GW, Zn, O and H, at 450 eV, in a periodic amorphous cell of about 72 metal atoms, made self-consistent at the one k-point (¼, ¼, ¼). Each run begins with a rough one in PBEsol, which in a charged cell gives a BRMIX warning, as it starts from neutral atoms. Every run is a single point at a structure that r²SCAN relaxed in our DFT code, in a cell that a learned potential had quenched. A defect's structure is a minimum from a search about one site. It needn't be the lowest there, nor its charge the stable one. The cell has one defect for about 100 O, and a uniform background cancels any charge. Its O are matched to the perfect film's by the least movement, which also names any vacant site, and a distance from the defect is from the nearest of that site and its H. r²SCAN and LAK are meta-GGAs, and HSE06 is a screened hybrid. A shift is a core electron's binding energy, as XPS sees it, less its element's mean in the perfect cell. An initial-state shift has no hole, and is that of the depth of r²SCAN's 1s level, for the metals too. A shift with the hole comes from the cost in total energy of taking an electron from one atom's O 1s, In 3d, Ga 2p or Zn 2p shell and out of the cell, while the valence electrons relax, without spin, and the atoms and the other core electrons are held. That cost less the 1s level's depth is set against its mean over eight O, or two atoms of that metal, drawn at random from the perfect cell, and the difference is added to the initial-state shift. A defect's cell is aligned with the perfect one on the levels of the half of the atoms that lie furthest from the defect. The atoms described are any hydroxyl's O, the nearest metal to any H on metal and, where electrons are trapped, the nearby metal or pair of metals whose spheres gain most s electrons in r²SCAN. Beside an H, those must also match the metals that hold the electrons in our DFT code. If that leaves no O or no metal, the most changed one is added, which is that within 4 Å whose 1s level the defect moves most, up or down. In, Ga and Zn count as bonded to O within 2.65, 2.35 and 2.5 Å, and to H within 2.45, 2.2 and 2.25, and H to O within 1.3.", "film's_making": "The film is modelled by 8 cubic, periodic and stoichiometric cells of 180 atoms, with no surface and no hydrogen of their own. A learned potential cooled each from a melt, at 10 K/ps from 1,900 to 700 K, at no pressure. r²SCAN relaxed the cells to zero pressure, though a cube keeps a shear stress of about 1 GPa, and aged them: it put a vacancy (neutral, and +2) or a proton at each O, or a hydride beside each metal atom, relaxed, undid that and relaxed again, and kept any form that was over 0.04 eV lower with no O–O or metal–metal bond. A wider search can still find lower ones. A sputtered or ALD film isn't made so, and its structure may differ.", "known_errors": "An initial-state shift can have the wrong sign beside a defect: in our first 450 or so defects, r²SCAN's hole added 0.4 to 1.0 eV at a hydroxyl, and took 0.3 to 1.0 eV from a metal with trapped electrons, 0.2 ± 0.1 from a hydride's metal and 0.1 ± 0.2 from an O beside a vacancy. Beside a charged defect that was alone, with no free carriers, the shifts would be roughly 0.2 eV higher for each positive charge and lower for each negative one, which can be 100% of them, and that isn't added. The few drawn atoms leave the zero of the shifts with a hole unsure by about 0.04 eV, or 8% of a shift of 0.5 eV. In five defects' cells, a cutoff of 600 eV or four k-points moved r²SCAN's shifts by at most 0.01 eV, or 2% of their mean size. Between gases, such shifts were within about 5% of those of PySCF with all electrons, though each metal had only two or three gases. No larger cell was tried, and no second code has repeated a film.", "lab_check": "Against hydroxyls' measured O 1s shifts in eight crystalline hydroxides and oxyhydroxides, r²SCAN's were 14% (0.16 eV) off on average, mostly too small, which passes our bar of 25%. LAK's and HSE06's were 12% off. In amorphous InGaZnO₄, ZnGa₂O₄ and ZnAl₂O₄, seven separations of O 1s from a metal's line, less the same in that metal's own oxide, were 92% (0.23 eV) off in r²SCAN, which misses that bar, though the sources themselves scatter by 0.1 to 0.3 eV. The shifts of metal–metal bonds in GaSe and InSe had the right sign and were 33% too small, but are too few for a test. No shift at a vacancy or a hydride was checked.", "series": "XPS shifts: oxygen vacancies in amorphous Ga₂O₃", "cell": {"name": "cell 6, site 144", "atoms_with_no_defect": "Ga72 O108", "side_Å": 12.91, "film's_density_g/cm³": 5.26}, "charge": "0", "metals_about_the_vacant_site_in_the_perfect_film": "Ga3", "atoms_within_4_Å_of_the_defect_or_described_below,_by_their_numbers_in_this_cell,_xyz_in_Å": "the vacant site: 0.00 0.00 0.00; Ga 17: -0.25 1.57 -0.07; Ga 43: 0.52 -0.22 1.50; O 166: -2.33 1.05 -0.55; O 162: 1.05 -2.35 -0.56; O 163: 0.03 -1.95 1.86; O 147: 1.72 2.10 -0.29; Ga 57: 0.41 -1.69 -2.13; O 80: 1.11 -0.06 -2.64; O 89: -0.56 2.27 -1.82; O 143: -0.38 0.77 2.89; O 176: -1.46 -1.79 -1.99; O 82: 3.00 -0.46 -0.56; Ga 53: 2.46 0.95 -1.67; O 90: 2.31 -0.04 2.27; O 77: -0.93 3.06 1.14; Ga 37: -2.26 1.69 -2.29; Ga 47: -2.53 -2.65 -0.76; Ga 8: -3.76 0.08 -0.02; Ga 33: 2.92 -2.37 -0.29; O 79: -3.36 -1.72 0.61; Ga 9: -1.07 2.45 2.89; Ga 22: 0.39 -3.93 0.17", "about_this_form": ["The perfect film here is a lower form of the cell, to which the search for this defect led, though the drawn atoms are the first form's."], "atoms": [{"line": "O 1s of atom 143", "is": "the most changed O within 4 Å", "neighbours_(and_how_many_O_each_metal_has)": "Ga at 1.81 Å (4 O), Ga at 1.82 Å (4 O), Ga at 1.92 Å (3 O)", "from_the_defect_Å": 3.01, "in_the_perfect_film": "Ga at 1.84 Å (4 O), Ga at 1.84 Å (4 O), Ga at 1.90 Å (4 O)", "moved_from_there_Å": 0.2, "initial-state_shift_in_r²SCAN_eV": -0.05, "of_which_the_change_from_the_perfect_film_eV": -0.52, "shift_with_the_hole_eV": {"r²SCAN": 0.01, "LAK": -0.01, "HSE06": 0.0}}, {"line": "Ga 2p of atom 17", "is": "a metal with a share of the trapped electrons", "neighbours": "O at 1.91, 2.03, 2.05 and 2.19 Å; nearest metal Ga at 2.51 Å", "from_the_defect_Å": 1.6, "in_the_perfect_film": "O at 1.85, 1.86, 1.93, 1.97 and 2.13 Å; nearest metal Ga at 2.90 Å", "moved_from_there_Å": 0.3, "s_electrons_gained_in_r²SCAN": 0.12, "initial-state_shift_in_r²SCAN_eV": 0.02, "of_which_the_change_from_the_perfect_film_eV": -0.13, "shift_with_the_hole_eV": {"r²SCAN": -0.37, "LAK": -0.38, "HSE06": -0.4}}, {"line": "Ga 2p of atom 43", "is": "a metal with a share of the trapped electrons", "neighbours": "O at 1.83, 1.92 and 1.96 Å; nearest metal Ga at 2.51 Å", "from_the_defect_Å": 1.61, "in_the_perfect_film": "O at 1.80, 1.84, 1.86 and 1.90 Å; nearest metal Ga at 3.11 Å", "moved_from_there_Å": 0.33, "s_electrons_gained_in_r²SCAN": 0.09, "initial-state_shift_in_r²SCAN_eV": -0.43, "of_which_the_change_from_the_perfect_film_eV": -0.3, "shift_with_the_hole_eV": {"r²SCAN": -0.86, "LAK": -0.91, "HSE06": -0.89}}], "other_atoms_within_4_Å": {"columns": "the atom (and its neighbours), its distance from the defect in Å, its initial-state shift in r²SCAN, and the change in that from the perfect film, in eV", "rows": ["O 166 (Ga3) 2.61 -0.49 -0.08", "O 162 (Ga3) 2.64 0.28 0.22", "O 163 (Ga2) 2.70 -1.12 -0.36", "O 147 (Ga3) 2.73 -0.50 -0.26", "Ga 57 (4 O) 2.74 0.51 0.21", "O 80 (Ga3) 2.86 0.51 0.12", "O 89 (Ga3) 2.97 -0.14 -0.05", "O 176 (Ga3) 3.05 0.80 0.04", "O 82 (Ga3) 3.09 -0.58 -0.02", "Ga 53 (5 O) 3.12 -0.12 -0.05", "O 90 (Ga3) 3.24 -0.25 -0.34", "O 77 (Ga3) 3.39 0.63 -0.41", "Ga 37 (4 O) 3.64 -0.07 0.02", "Ga 47 (4 O) 3.74 0.63 0.08", "Ga 8 (4 O) 3.76 -0.42 -0.15", "Ga 33 (5 O) 3.77 -0.14 0.05", "O 79 (Ga3) 3.82 0.84 -0.02", "Ga 9 (4 O) 3.94 -0.01 -0.31", "Ga 22 (4 O) 3.96 -0.20 0.08"]}, "initial-state_shifts_in_r²SCAN_of_the_cell's_107_O": {"mean_change_from_the_perfect_film_of_the_12_within_4_Å_eV": -0.14, "greatest_eV": {"here": 1.39, "at_the_same_sites_in_the_perfect_film": 1.38}, "number_over_+0.8_eV": {"here": 3, "at_the_same_sites_in_the_perfect_film": 3}}, "mean_seconds_for_one_hole_on_16_vCPUs,_with_the_last_two_starting_from_r²SCAN's_orbitals": {"the start in PBEsol": 229, "r²SCAN": 317, "LAK": 313, "HSE06": 2328}, "run_times": ["r²SCAN ground state, with core levels and field gradients, in VASP, 2 runs (179 to 180 atoms): 440 to 766 s each on 16 vCPUs (AMD EPYC).", "single points with a core hole in r²SCAN, then LAK, then HSE06, in VASP, 3 runs (179 atoms): 2,706 to 3,713 s each on 16 vCPUs (AMD EPYC, Intel Xeon).", "LAK ground state, with core levels and field gradients, in VASP (179 atoms): 705 s on 16 vCPUs (AMD EPYC).", "HSE06 ground state, with core levels and field gradients, in VASP (179 atoms): 3,631 s on 16 vCPUs (AMD EPYC)."]}